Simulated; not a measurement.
{"material": "amorphous SiO₂/largely crystalline HfO₂ with an oxide layer of 75% Sr and 25% Pr", "family": "dipole layers between amorphous silica and largely crystalline hafnia", "design": {"dopant": "Sr", "codopant": "Pr", "share": 25}, "added_cations_1e14_per_cm2": {"Pr": 1.81, "Sr": 5.44}, "method": "Learned potentials made this structure. NEP89 quenched the two films, and PET-MAD relaxed them, and then, with every mass set to 25 u, melted the middle of the stack at 5000 K, held it at 3200 K for 4.5 ps, cooled it to 1400 K in 9 ps and then to 100 K, and relaxed it. r²SCAN in our DFT code at 500 eV (PAW, Γ point, dipole correction) then relaxed it for up to 12 steps, towards 0.12 eV/Å. Atoms tagged 0 stayed where the potentials put them, and those tagged 2 moved as one body. The undoped stacks' and crystalline oxides' values were calculated beforehand in our DFT code, with the same PAW files. A threshold shift is the vacuum step of a blank, which is the same stack with a layer of HfO₂, less this stack's. The learned potential is poor for open 4f shells, so it melted La in place of Pr, and only the DFT relaxation tells the two apart. There Pr is trivalent, with its 4f electrons held in the core, so their levels are left out of the gap.", "check_against_measurements": "This method missed its check: for six elements, differences between mean shifts were 0.32 V off, where 0.25 was allowed and predicting no change gives 0.44. That supports a large change's direction, and not its size. The other quantities are unchecked. No measured shift was compared for Pr. Measured with Sr alone, in other stacks: the most negative of five caps of unknown dose (Kirsch et al., Applied Physics Letters, 2008), whose shifts were 0.25 to 0.6 V in size (Sivasubramani et al., VLSI Symposium 2007).", "limits": "There is no silicon channel, gate metal or fixed charge, and the layer was put at the interface by hand. The potentials have no explicit long-range electrostatics. PET-MAD's energies favour large dipoles more than r²SCAN's do, so it probably exaggerates differences between layers. The slab's free faces can set its gap. The melt's height is fixed by an assumed volume for each oxide, which the added thickness mostly repeats.", "note": "This is one small glass. Its step scatters from glass to glass by 0.6 to 1.2 V, depending on the layer, so only the mean of many is a prediction. A state's shares are as our DFT code divides it among the atoms, and another division would give other shares.", "caution": "Some of these results are doubtful; see the notes after them.", "zero_of_the_shifts": "The blank only adds HfO₂ to HfO₂, which should shift nothing, yet its vacuum step lies 0.26 ± 0.05 V from that of the stack with no layer, for an unknown cause. So the zero of these shifts is unsure by about that much, and those from the blank were mostly more negative than the measured ones.", "threshold_shift_of_all_cells_V": {"mean": -0.888, "standard_error": 0.077, "cells": 127, "mean_from_the_stack_with_no_layer": -0.621}, "r2SCAN": {"vacuum_step_hafnia_less_silica_eV": -1.273, "slab_gap_eV": 4.031, "highest_filled_state_shares": {"Si": 0.04, "O": 0.94, "Hf": 0.0, "Sr": 0.01, "Pr": 0.0}, "lowest_empty_state_shares": {"Si": 0.01, "O": 0.51, "Hf": 0.41, "Sr": 0.06, "Pr": 0.01}, "threshold_shift_V": -0.1, "largest_force_left_eV_per_angstrom": 0.227, "dopants": {"Pr": {"effective_coordination_number": 6.29, "oxygen_bond_angstrom": 2.443, "share_of_its_oxygens_on_Si": 0.23, "share_of_its_oxygens_on_Hf": 0.85}, "Sr": {"effective_coordination_number": 5.55, "oxygen_bond_angstrom": 2.516, "share_of_its_oxygens_on_Si": 0.52, "share_of_its_oxygens_on_Hf": 0.52}}, "Si_O_Si_bridges": 43, "oxygens_on_one_Si": 10, "O_O_bonds": 0}, "structure_from_the_learned_potentials": {"cell_angstrom": [10.5, 10.5, 29.0], "elements": "Si Si Si O Si O Si O O O O Si Si Si Si O O Si O Si Si O O Si O Si O O Si O O Si O Si O Si Si O Si Si Si O O O O O O O O Si O O O O Si O O O O O O O O O O O O O O O O O O Hf Hf O O O O O O O O O Hf O O O O O O O O Hf O O O Hf O Hf O O Hf O Hf Hf Hf O O O Hf O O Hf Hf O O Hf O O Hf Hf O O O Hf Hf O O Hf Hf O Hf O O O O Hf Hf O O Hf O O Sr O O Pr O Sr Sr Sr O O O O Sr Pr Sr O O", "tags": "10111100011101110101110110100110100001000111000001010100100100000101011121111211211122212221211122121122112222222211222211212111121121211212122111111111111111111", "positions_angstrom": [[3.22, 7.176, 11.125], [4.583, 10.281, 6.131], [5.966, 7.79, 10.933], [0.96, 10.484, 11.624], [9.396, 7.502, 15.016], [8.329, 3.882, 10.084], [7.96, 3.932, 8.517], [3.571, 0.845, 5.373], [2.392, 4.998, 7.635], [1.11, 3.889, 12.451], [6.048, 6.773, 9.703], [8.68, 8.259, 11.988], [2.43, 1.911, 5.89], [4.266, 2.5, 13.201], [4.579, 3.106, 10.457], [2.844, 0.557, 9.735], [4.439, 0.126, 7.734], [2.486, 4.513, 12.043], [9.932, 1.533, 7.39], [7.465, 3.372, 11.351], [8.838, 0.898, 11.435], [4.716, 7.134, 11.836], [4.771, 2.489, 8.912], [1.822, 9.935, 10.431], [5.91, 3.895, 10.988], [3.667, 1.329, 8.536], [3.236, 6.536, 9.648], [2.744, 3.464, 5.462], [8.448, 7.494, 6.688], [10.225, 6.134, 15.343], [3.392, 1.475, 14.084], [3.612, 7.319, 6.418], [2.409, 6.15, 12.106], [7.721, 10.218, 5.95], [0.664, 5.128, 5.77], [2.115, 6.365, 8.467], [6.062, 6.389, 8.157], [9.593, 1.64, 12.632], [2.249, 4.91, 6.01], [8.604, 1.15, 8.243], [9.87, 1.815, 5.786], [3.243, 4.021, 10.65], [0.853, 9.179, 9.309], [9.478, 7.866, 10.654], [9.361, 3.34, 5.448], [0.924, 1.578, 5.321], [7.606, 2.42, 8.058], [9.434, 7.773, 7.966], [8.337, 8.736, 5.648], [10.351, 7.901, 9.279], [4.711, 6.505, 7.297], [4.359, 1.954, 11.639], [7.852, 10.403, 7.562], [8.399, 9.88, 12.019], [9.651, 4.77, 6.192], [9.295, 4.494, 7.765], [0.708, 6.511, 9.229], [6.132, 10.405, 5.604], [3.072, 6.178, 5.362], [7.359, 1.733, 11.429], [4.128, 8.732, 5.832], [7.008, 7.414, 7.382], [8.808, 6.131, 5.858], [6.715, 4.896, 8.146], [2.352, 7.602, 7.428], [9.372, 7.754, 13.361], [8.712, 0.802, 5.206], [2.747, 8.702, 11.089], [2.51, 1.845, 7.517], [9.079, 0.846, 9.798], [5.785, 9.306, 10.655], [8.028, 4.091, 12.655], [8.618, 1.746, 23.72], [0.921, 8.783, 17.258], [8.901, 10.391, 19.488], [7.802, 5.681, 18.526], [5.338, 7.52, 17.608], [8.588, 3.497, 21.766], [2.329, 9.49, 15.978], [7.253, 3.014, 18.408], [0.933, 8.732, 23.794], [10.184, 8.803, 15.576], [4.362, 5.139, 20.191], [5.246, 5.599, 15.62], [4.742, 5.234, 22.25], [8.621, 8.738, 23.73], [8.585, 10.485, 21.774], [7.821, 4.504, 15.571], [5.862, 3.487, 21.954], [3.372, 1.738, 23.732], [8.59, 6.996, 21.764], [1.983, 1.784, 19.331], [0.618, 6.99, 21.964], [3.15, 3.532, 19.661], [10.177, 7.195, 17.992], [9.813, 5.27, 20.188], [3.373, 8.729, 23.72], [7.332, 6.987, 23.346], [4.593, 8.888, 20.114], [9.998, 5.242, 22.251], [4.569, 1.693, 20.117], [2.318, 1.628, 16.576], [7.326, 3.492, 23.346], [3.338, 6.968, 21.772], [8.94, 7.018, 19.582], [3.062, 0.148, 19.665], [9.998, 8.737, 22.263], [3.332, 10.491, 21.775], [3.333, 3.478, 21.766], [3.371, 5.225, 23.726], [9.998, 1.74, 22.258], [0.931, 1.74, 23.788], [0.928, 5.24, 23.784], [7.329, 10.489, 23.354], [5.867, 9.088, 18.627], [9.952, 8.799, 20.171], [0.61, 3.49, 21.968], [2.082, 10.485, 23.364], [6.182, 8.735, 23.778], [0.611, 10.487, 21.98], [8.761, 3.644, 19.492], [6.963, 5.881, 16.635], [6.177, 5.238, 23.775], [4.383, 0.026, 18.018], [8.618, 5.246, 23.717], [0.655, 5.434, 17.237], [5.649, 1.904, 18.333], [10.282, 0.084, 17.928], [9.457, 1.771, 20.043], [2.081, 6.982, 23.357], [3.851, 0.394, 15.87], [2.06, 9.099, 18.945], [4.741, 1.739, 22.256], [4.356, 3.435, 18.133], [6.179, 1.745, 23.779], [10.098, 3.668, 18.003], [7.592, 8.53, 19.398], [4.749, 8.733, 22.253], [0.527, 1.986, 17.208], [5.857, 10.488, 21.97], [5.354, 1.741, 16.358], [2.082, 3.486, 23.355], [5.864, 6.984, 21.955], [7.095, 0.313, 18.508], [5.76, 10.497, 12.588], [5.737, 2.678, 13.771], [3.627, 4.042, 13.199], [10.039, 3.922, 14.069], [7.871, 7.341, 15.601], [0.654, 0.207, 13.919], [3.896, 7.6, 15.49], [6.129, 5.287, 13.377], [1.225, 4.042, 15.971], [1.962, 4.889, 18.781], [4.961, 9.651, 14.832], [7.223, 7.491, 11.983], [3.62, 3.722, 15.925], [3.277, 6.894, 19.276], [7.478, 2.196, 15.4], [2.06, 6.954, 17.047], [9.986, 1.88, 15.547]]}, "structure_after_r2SCAN": {"cell_angstrom": [10.5, 10.5, 29.0], "elements": "Si Si Si O Si O Si O O O O Si Si Si Si O O Si O Si Si O O Si O Si O O Si O O Si O Si O Si Si O Si Si Si O O O O O O O O Si O O O O Si O O O O O O O O O O O O O O O O O O Hf Hf O O O O O O O O O Hf O O O O O O O O Hf O O O Hf O Hf O O Hf O Hf Hf Hf O O O Hf O O Hf Hf O O Hf O O Hf Hf O O O Hf Hf O O Hf Hf O Hf O O O O Hf Hf O O Hf O O Sr O O Pr O Sr Sr Sr O O O O Sr Pr Sr O O", "tags": "10111100011101110101110110100110100001000111000001010100100100000101011121111211211122212221211122121122112222222211222211212111121121211212122111111111111111111", "positions_angstrom": [[3.175, 7.228, 11.095], [4.583, 10.281, 6.131], [5.881, 7.995, 10.805], [0.908, 10.606, 11.563], [9.095, 7.929, 14.904], [8.346, 3.955, 10.069], [7.96, 3.932, 8.517], [3.571, 0.845, 5.373], [2.392, 4.998, 7.635], [1.372, 3.928, 12.912], [6.033, 6.862, 9.682], [8.642, 8.476, 11.89], [2.43, 1.911, 5.89], [4.465, 2.598, 13.109], [4.566, 3.148, 10.416], [2.844, 0.572, 9.732], [4.439, 0.126, 7.734], [2.597, 4.536, 12.114], [9.932, 1.533, 7.39], [7.418, 3.498, 11.314], [8.826, 1.094, 11.346], [4.678, 7.317, 11.769], [4.771, 2.489, 8.912], [1.771, 9.999, 10.403], [5.871, 4.009, 10.899], [3.667, 1.329, 8.536], [3.242, 6.543, 9.641], [2.744, 3.464, 5.462], [8.448, 7.494, 6.688], [9.929, 6.599, 15.343], [3.308, 1.824, 13.908], [3.612, 7.319, 6.418], [2.432, 6.168, 12.098], [7.721, 10.218, 5.95], [0.664, 5.128, 5.77], [2.115, 6.365, 8.467], [6.062, 6.389, 8.157], [9.598, 2.022, 12.355], [2.249, 4.91, 6.01], [8.604, 1.15, 8.243], [9.87, 1.815, 5.786], [3.167, 3.993, 10.658], [0.836, 9.256, 9.245], [9.454, 7.991, 10.604], [9.361, 3.34, 5.448], [0.924, 1.578, 5.321], [7.606, 2.42, 8.058], [9.434, 7.773, 7.966], [8.337, 8.736, 5.648], [10.362, 7.964, 9.253], [4.711, 6.505, 7.297], [4.43, 1.989, 11.575], [7.852, 10.403, 7.562], [8.417, 10.094, 11.991], [9.651, 4.77, 6.192], [9.295, 4.494, 7.765], [0.724, 6.569, 9.257], [6.132, 10.405, 5.604], [3.072, 6.178, 5.362], [7.325, 1.858, 11.313], [4.128, 8.732, 5.832], [7.008, 7.414, 7.382], [8.808, 6.131, 5.858], [6.715, 4.896, 8.146], [2.352, 7.602, 7.428], [9.247, 7.878, 13.255], [8.712, 0.802, 5.206], [2.599, 8.71, 11.082], [2.51, 1.845, 7.517], [9.096, 0.857, 9.756], [5.646, 9.5, 10.526], [7.922, 4.352, 12.56], [8.176, 2.62, 23.473], [0.563, 9.505, 16.983], [8.492, 11.234, 19.179], [7.425, 6.468, 18.341], [4.668, 8.345, 17.536], [8.146, 4.371, 21.518], [2.03, 10.08, 15.699], [6.778, 3.99, 18.014], [0.492, 9.606, 23.546], [9.748, 9.321, 15.392], [4.026, 5.96, 19.941], [5.024, 6.102, 15.449], [4.3, 6.108, 22.003], [8.18, 9.612, 23.482], [8.143, 11.359, 21.526], [7.603, 4.814, 15.299], [5.42, 4.362, 21.706], [2.93, 2.613, 23.485], [8.149, 7.87, 21.517], [1.567, 2.629, 18.978], [0.176, 7.864, 21.717], [2.774, 4.42, 19.445], [9.817, 7.968, 17.823], [9.377, 6.109, 19.944], [2.932, 9.603, 23.473], [6.89, 7.861, 23.099], [4.198, 9.79, 19.88], [9.556, 6.116, 22.004], [4.126, 2.588, 19.874], [1.956, 2.178, 16.218], [6.885, 4.366, 23.099], [2.897, 7.842, 21.525], [8.516, 7.877, 19.354], [2.637, 0.987, 19.433], [9.556, 9.611, 22.016], [2.891, 11.365, 21.528], [2.892, 4.352, 21.519], [2.93, 6.099, 23.479], [9.557, 2.614, 22.011], [0.489, 2.614, 23.541], [0.487, 6.114, 23.537], [6.888, 11.363, 23.107], [5.432, 9.918, 18.338], [9.511, 9.655, 19.93], [0.168, 4.364, 21.72], [1.641, 11.36, 23.116], [5.741, 9.609, 23.53], [0.17, 11.361, 21.733], [8.287, 4.51, 19.26], [6.742, 6.11, 16.421], [5.735, 6.112, 23.528], [3.985, 0.897, 17.853], [8.177, 6.12, 23.47], [0.291, 6.159, 17.248], [5.191, 2.806, 18.08], [9.866, 0.843, 17.653], [8.965, 2.613, 19.788], [1.64, 7.856, 23.11], [3.595, 0.944, 15.748], [1.654, 9.954, 18.695], [4.3, 2.613, 22.008], [3.859, 4.283, 17.823], [5.738, 2.619, 23.532], [9.656, 4.422, 17.84], [7.183, 9.394, 19.06], [4.308, 9.607, 22.006], [0.318, 2.787, 17.05], [5.415, 11.363, 21.722], [4.921, 2.542, 16.139], [1.64, 4.36, 23.107], [5.422, 7.858, 21.708], [6.7, 1.207, 18.138], [5.908, 10.575, 12.605], [5.941, 2.438, 13.623], [3.978, 4.204, 13.06], [9.798, 4.478, 14.023], [7.546, 7.66, 15.377], [0.855, 1.148, 13.673], [3.633, 8.132, 15.374], [6.118, 5.701, 13.235], [0.967, 4.646, 16.113], [1.5, 5.797, 18.844], [4.886, 10.161, 15.004], [7.141, 7.792, 11.878], [3.227, 4.295, 15.543], [2.907, 7.78, 19.059], [7.328, 2.362, 15.599], [1.686, 7.681, 16.902], [9.758, 2.593, 15.356]]}, "notes_on_the_results": {"known_limit": "Where our DFT code holds a lanthanide's 4f shell in the core, it uses pslibrary's PAW files with an added f projector. That projector was set by agreement with VASP, so a repeat in VASP isn't wholly independent. "}, "run_times": ["melt and quench of 2 cells with the learned potential PET-MAD, 64 runs (161 atoms): 2,069 to 5,123 s each on 4 vCPUs (AMD EPYC, Intel Xeon).", "r²SCAN relaxation in our DFT code, 127 runs (161 atoms): 134 to 1,292 s each on 16 vCPUs (AMD EPYC, Intel Xeon).", "HSE06 single point in our DFT code, 4 runs (161 atoms): 418 to 782 s each on 16 vCPUs (AMD EPYC, Intel Xeon)."]}